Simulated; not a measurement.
{"formula": "Ag2O3", "space_group": "Fdd2", "property": "point defect", "of": {"defect": "interstitial Li"}, "method": {"name": "DD-RSH-CAM supercell at one k-point, with the atoms held where r²SCAN left them after a search in PBEsol, and corrected for its size", "program": "VASP 6.6.1, with our DFT code for the band gap and the permittivities, and pydefect 0.10.1 for the correction"}, "notes": ["Charges from +1 to −1 were calculated, in a supercell of 80 atoms whose images lie 10.5 Å apart. There, at one mean-value k-point, away from Γ, VASP relaxed eight defect structures with PBEsol, and then, with r²SCAN, the best at each charge that the defect held. A relaxation stops, often at its first step in the second functional, once it is predicted to gain under 4 meV more in the first or 8 meV in the second, and that gain is counted. One that runs out of steps may have up to 50 meV left. The size correction (after Kumagai and Oba) uses a static permittivity of 9.2 to 15.6 by axis.", "Only its likeliest places were calculated, so a lower one may have been missed. Only the nearest neighbours are listed, so longer bonds may be left out.", "In our tests on nine oxides of Zn, Cd or main-group metals, DD-RSH-CAM's gap was always wider than the measured one, by 0.7 eV on average. So this gap may be too wide, and levels may lie nearer one edge or both than is given.", "The remaining notes are on the crystal's structure and ground state.", "In our tests on oxides and fluorides of Cu or Ag that is beyond divalent, the gap in r²SCAN was typically 45 to 65% narrower than HSE06's, which may itself be too wide."], "caution": "Some of these results are doubtful; see the notes after them.", "structure": {"cell": {"a": 10.495, "b": 12.902, "c": 3.695}, "sites": [["Ag", "16b", 0.1175, 0.2035, 0], ["O", "8a", 0, 0, 0.0864], ["O", "16b", 0.0173, 0.3323, 0.1199]], "relaxed_in": "r²SCAN", "starting_structure": "a measured one from the Crystallography Open Database"}, "values": {"host_band_gap_eV": 1.94, "stable_charges": [1, 0], "transition_levels": [{"charges": "+1/0", "above_valence_band_eV": null, "below_conduction_band_eV": null}]}, "ground_state": {"method": "r²SCAN", "program": "our DFT code", "energy_above_hull_meV_per_atom": 86, "magnetic_order": "none"}, "notes_on_the_results": {"notes": ["VASP then ran DD-RSH-CAM on two of the defect's structures and on the perfect cell, with the atoms held. Those are the states that were stable in r²SCAN or might become so, and the hybrid hasn't tested any other charge. The valence-band top is the perfect cell's highest level, moved by r²SCAN's step from its k-point to the true top, and the gap of 1.9 eV is DD-RSH-CAM's by our DFT code. DD-RSH-CAM's share of exact exchange falls from 100% at short range to 9% at long range, which is the inverse of the crystal's electronic permittivity, and is half way between at 0.3 Å.", "A carrier is widely spread in the hybrid. In so small a cell its exchange with itself and the size correction then make its level too deep, so that isn't settled.", "As the Fermi level rises through the gap, the defect's charge goes from +1 to 0. (+1/0) isn't settled, and came out 1.71 eV above the valence-band top and 0.22 eV below the conduction-band bottom. No negative state was found to be stable in the gap.", "Counting from the valence-band top, the study from r²SCAN's energies, in HSE06's gap of 1.8 eV, has (+1/0) shallow, about 0.075 eV from the conduction-band bottom by a hydrogen-like model.", "At a charge of +1, it has 4 O at 1.93 to 2.20 Å and 1 Ag at 2.35 Å. At a charge of 0, with one unpaired electron, it has 4 O at 1.93 to 2.19 Å.", "At a charge of 0 a carrier has a wide orbital, which in so small a cell gains up to 0.16 eV too much by exchange with itself, so it may be bound that much less."], "on_the_method": {"known_error": "This sort of defect wasn't checked systematically, but donors' levels deeper than 0.1 eV were 0.4 eV from measured ones on average, and anion vacancies' 0.2 eV."}}, "run_times": {"this_property": ["Our DFT code, r²SCAN DFPT permittivity and Born charges with their ground state (10 atoms, 192 k-points, further k-points of its own for the field's response): 16 s on 16 vCPUs (AMD EPYC).", "Our DFT code, RPA@r²SCAN dielectric matrix at one q-point with its ground state (10 atoms, 3 k-points, 1,123 empty bands, 150 eV screening cutoff): 14 s on 16 vCPUs (AMD EPYC).", "Our DFT code, DD-RSH-CAM single point (10 atoms, 192 k-points): 67 s on 16 vCPUs (AMD EPYC).", "Our DFT code, DD-RSH-CAM's screened stand-in single point with band energies (10 atoms, 192 k-points, bands at 5 k-points): 2.1 min on 16 vCPUs (AMD EPYC).", "Our DFT code, r²SCAN single point (10 atoms, 81 k-points): 11 s on 4 vCPUs (AMD EPYC).", "Our DFT code, HSE06 single point with band energies (10 atoms, 192 k-points, bands at 5 k-points): 1.9 min on 16 vCPUs (AMD EPYC).", "Our DFT code, r²SCAN single point with band energies (10 atoms, 192 k-points, bands at 4 k-points): 13 s on 4 vCPUs (AMD EPYC).", "Our DFT code, r²SCAN DFPT Γ-point phonons, permittivity and Born charges with their ground state (10 atoms, 192 k-points, further k-points of its own for the field's response): 2.8 min on 4 vCPUs (Intel Xeon Platinum 8488C).", "pydefect, finite-size charge corrections, 9 runs: 2 to 3 s each on 4 vCPUs, summing to 19 s.", "Its runs, timed or not, include those on the perfect crystal, and the semilocal search for the defect's structures."]}}